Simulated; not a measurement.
{"formula": "Mg2CdP2", "space_group": "P3m1", "property": "relaxed structure and formation energy", "method": {"name": "r²SCAN", "program": "dft", "known_error": "On compounds other than oxides and halides in our tests, it missed measured formation enthalpies by 0.06 eV per atom and volumes by 1.6% on average. Its competing phases and elements may have used any of our builds. Put on one zero, their energies agreed within 0.13 meV per atom in nine of ten, but about one magnetic run in fifty ended in another state."}, "notes": ["A learned potential took the relaxation's first steps, and DFT finished it. No distortion of lower symmetry was looked for, except any that an order of spins or orbitals brings, so the crystal may be unstable against one.", "The hull is built from a list of measured and predicted phases of these elements, in the same method. Most of those were relaxed by a learned potential and then loosely by DFT, which in a few left the potential's cell as it was.", "A label such as Mg1 counts that element's sites, in the structure's order.", "The formation energy is relative to hcp Mg, hcp Cd and black P (measured enthalpies usually start from red P or else from white P, which lies higher).", "The gap in r²SCAN is typically 20 to 30% too narrow, by our tests."], "values": {"formation_energy_eV_per_atom": -0.557, "energy_above_hull_meV_per_atom": 42, "cohesive_energy_eV_per_atom": 2.81, "band_gap_eV": 1.22, "gap_is_direct": false, "least_direct_gap_eV": 1.49, "density_g_per_cm3": 3.71, "volume_Å3_per_atom": 19.97, "magnetic_order": "none", "dimensions_of_bonding": 3, "is_polar": true, "nearest_neighbours_Å": {"Mg–P": 2.55, "Cd–P": 2.58}, "neighbours": {"Mg1": "4 P (3 at 2.55 and 1 at 2.77 Å) and 3 Cd at 3.03 Å [MgP₄ tetrahedron]", "Mg2": "6 P at 2.84 Å [MgP₆ octahedron, angles 86 to 94°]", "Cd": "4 P (3 at 2.58 and 1 at 2.71 Å) and 3 Mg at 3.03 Å [CdP₄ tetrahedron]", "P1": "3 Cd at 2.58 Å and 4 Mg (1 at 2.77 and 3 at 2.84 Å)", "P2": "6 Mg (3 at 2.55 and 3 at 2.84 Å) and 1 Cd at 2.71 Å"}, "shortest_distances_of_other_pairs_Å": {"Mg–Mg": 3.37}, "lowest_mixture_of_other_formulas": [{"formula": "Mg3P2", "space_group": "Ia-3", "share_of_atoms": 0.667, "formation_energy_eV_per_atom": -0.824, "structure_is_from": "the Materials Project"}, {"formula": "Cd3P2", "space_group": "P4_2/nmc", "share_of_atoms": 0.333, "formation_energy_eV_per_atom": -0.15, "structure_is_from": "the Materials Project"}], "energy_above_that_mixture_meV_per_atom": 42}, "structure": {"cell": {"a": 4.161, "c": 6.659}, "sites": [["Mg", "1a", 0, 0, 0], ["Mg", "1b", "1/3", "2/3", 0.3555], ["Cd", "1c", "2/3", "1/3", 0.7226], ["P", "1a", 0, 0, 0.5834], ["P", "1c", "2/3", "1/3", 0.1289]], "relaxed_in": "r²SCAN", "before_relaxation": {"source": "a guess, made by putting other elements into another crystal's structure, and relaxing or resizing it with learned potentials", "space_group": "P3m1", "cell": {"a": 4.162, "c": 6.656}, "sites": [["Mg", "1a", 0, 0, 0], ["Mg", "1b", "1/3", "2/3", 0.3549], ["Cd", "1c", "2/3", "1/3", 0.7223], ["P", "1a", 0, 0, 0.5842], ["P", "1c", "2/3", "1/3", 0.1292]]}}, "notes_on_the_results": {"notes": ["Through its 4 P, Mg1 shares edges with 3 Mg and 3 Cd, and corners with 12 Mg (Mg–P–Mg 109 to 168°). Through its 6 P, Mg2 shares edges with 9 Mg and 3 Cd, and corners with 6 Mg (Mg–P–Mg 122 to 168°) and 6 Cd. Through its 4 P, Cd shares edges with 6 Mg, and corners with 6 Mg and 6 Cd (Cd–P–Cd 108°).", "Learned potentials relaxed some other structures of this formula and put them higher, and DFT didn't calculate them. The nearest is in space group Cmc2_1, and is estimated to lie about 95 meV per atom higher.", "The relaxed crystal is itself among the listed phases, one built by analogy with a form of Mg₂ZnP₂.", "No moments survive from a start with parallel spins.", "The band gap is indirect, from Γ to a point near k = (0.43, 0, 0.33). The least direct gap lies at Γ. Here k is in the reciprocal axes of the conventional cell."]}, "run_times": {"relaxation_and_ground_state": ["The learned potential PET-MAD, first guess at the structure, which DFT may not use (5 atoms): 9 s on 4 vCPUs (Intel Xeon).", "r²SCAN single point, 2 runs (5 atoms): 13 s (144 k-points, spin-polarised) and 14 s (450 k-points) on 4 vCPUs (Intel Xeon).", "r²SCAN relaxation (5 atoms, 144 k-points, 4 steps): 21 s on 4 vCPUs (Intel Xeon).", "r²SCAN single point with band energies, 4 runs (5 atoms, 144 k-points): from 9 s (bands at 21 k-points) to 18 s (bands at 104 k-points) on 4 vCPUs (Intel Xeon), summing to 51 s.", "Together these used 7.2 vCPU-minutes."]}}